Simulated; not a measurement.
{"formula": "CdGeAs2", "space_group": "I-42d", "property": "a first look at the mean thermal expansion and, from orthorhombic up, each axis's", "method": {"name": "quasi-harmonic phonons in a learned potential, starting from the crystal as relaxed in r²SCAN+rVV10", "program": "the learned potential PET-MAD", "settings": {"potential": "PET-MAD"}, "run_in": "PET-MAD", "by_quantity": ["bulk modulus: PET-MAD, Reuss's bound at 300 K, on a structure that the potential relaxed and DFT didn't", "Grüneisen parameter: PET-MAD, quasi-harmonic to first order, on a structure that the potential relaxed and DFT didn't, at 300 K", "heat capacity: PET-MAD, quasi-harmonic to first order, at constant pressure, on a structure that the potential relaxed and DFT didn't, at 300 K", "linear thermal expansion: PET-MAD, quasi-harmonic to first order, on a structure that the potential relaxed and DFT didn't, at 300 K; a mean over directions", "mean linear thermal expansion: PET-MAD, quasi-harmonic to first order, on a structure that the potential relaxed and DFT didn't; a mean over directions"], "in_general": "The potential, not DFT, relaxes the crystal, whose phonons are calculated with it pulled and pushed. Grüneisen's relation gives the expansion, at the volume of 0 K. A potential's phonons can change erratically with strain. Which axis expands most is often wrong. The potential gives the forces and stresses. Our own scripts relax the crystal and take its compliance and force constants by finite differences, phonopy interpolates those, and the scripts sum over the modes.", "caveats": ["This first-order formula was chosen here over the full quasi-harmonic one because it matched measured expansions better, and this crystal may have been among those compared."]}, "caution": "Some of these results are doubtful; see the notes after them.", "values": {"mean_linear_thermal_expansion_at_300_K_by_a_learned_potential_in_10⁻⁶/K": 5.0, "mean_linear_thermal_expansion_from_300_to_1000_K_by_a_learned_potential_in_10⁻⁶/K": 5.4, "mean_Grüneisen_parameter_at_300_K_by_a_learned_potential": 0.59, "thermal_pressure_coefficient_at_300_K_by_a_learned_potential_in_MPa/K": 0.91, "Reuss_bulk_modulus_at_300_K_by_a_learned_potential_in_GPa": "59.9 (and 61.3 at 0 K without vibrations)", "heat_capacity_at_constant_pressure_at_300_K_by_a_learned_potential_in_J/(K·mol_of_atoms)": 23.6, "thermal_expansion_along_a_at_300_K_by_a_learned_potential_in_10⁻⁶/K": 2.6, "thermal_expansion_along_b_at_300_K_by_a_learned_potential_in_10⁻⁶/K": 2.6, "thermal_expansion_along_c_at_300_K_by_a_learned_potential_in_10⁻⁶/K": 9.7}, "structure": {"cell": {"a": 5.956, "c": 11.243}, "sites": [["Cd", "4a", 0, 0, 0], ["Ge", "4b", 0, 0, 0.5], ["As", "8d", 0.2784, 0.25, 0.125]], "relaxed_in": "r²SCAN+rVV10", "starting_structure": "a calculated one from the Materials Project"}, "notes_on_the_results": {"notes": ["Thermal expansion, quasi-harmonic to first order, in the learned potential PET-MAD, which learned r²SCAN. The potential itself relaxed the crystal, to 25.27 Å³ per atom, and every value here is for that structure, which DFT didn't relax. The phonons are on a dense mesh, with the crystal pulled and pushed a little. The axes are those of its cell in I-42d, with a = 5.98 and c = 11.29 Å. The values along them are very unsure: the length of our pulls alone can part two equivalent directions by 10 × 10⁻⁶/K, as it did when hcp Zr was treated as orthorhombic. It leaves out electrons, spins, defects, melting and other changes of phase, and any anharmonicity beyond the modes' shift with strain.", "At 300 K the mean linear coefficient is 5.0 × 10⁻⁶/K: 2.6 across c and 9.7 along c. The mean coefficient is 1.9 at 100 K, 4.3 at 200 K, 5.3 at 400 K, 5.4 at 500 K, 5.5 at 700 K, 5.6 at 1000 K and 5.6 at 1300 K, and averages 5.4 from 300 to 1000 K. The modes and the stiffness are kept as at 0 K, so a real crystal's coefficient usually rises further when hot.", "At 300 K the coefficient is the mean Grüneisen parameter, 0.59, times the heat capacity, 1.54 J/(K cm³), over three times the bulk modulus, 60.5 GPa by Reuss's bound, all at the volume that zero-point motion gives at 0 K. The first two multiply to the thermal pressure coefficient, by which the pressure rises at fixed volume: 0.91 MPa/K.", "The lowest third of the modes, at 62 cm⁻¹ on average and with 46% of their kinetic energy on Cd, have a Grüneisen parameter of −0.66, and add −2.0 × 10⁻⁶/K to the mean coefficient. For the middle third (167 cm⁻¹, 58% on As) those are 1.14 and 3.2, and for the highest (242 cm⁻¹, 57% on As) 1.39 and 3.7.", "Modes with a negative Grüneisen parameter, which stiffen as the crystal swells, take 2.0 × 10⁻⁶/K from the mean coefficient, which is 29% of what the rest adds. They lie at 55 cm⁻¹ on average, with 53% of their kinetic energy on Cd.", "If the cell were held, the thermal pressure would grow by 0.83 across c and 1.02 along c, in MPa/K. The compliances that turn that into strain, at the volume of 0 K, are S₁₁ + S₁₂ = 12.4, S₁₃ = −7.56 and S₃₃ = 22.0 per TPa.", "Zero-point motion changes the static crystal's volume by +0.32%, and warming to 300 K by a further +0.24%. That takes the bulk modulus from the static crystal's 61.3 GPa to 59.9. The heat capacity at 300 K is 23.6 J/(K·mol of atoms) at constant volume, and 23.6 at constant pressure."], "on_the_method": {"caveats": ["The phonons are on a dense mesh, with the crystal pulled and pushed a little. The axes are those of its cell in I-42d, with a = 5.98 and c = 11.29 Å. The values along them are very unsure: the length of our pulls alone can part two equivalent directions by 10 × 10⁻⁶/K, as it did when hcp Zr was treated as orthorhombic. It leaves out electrons, spins, defects, melting and other changes of phase, and any anharmonicity beyond the modes' shift with strain."]}}, "run_times": {"this_calculation": ["The learned potential PET-MAD, relaxation (8 atoms): 16 s on 4 vCPUs (AMD EPYC).", "The learned potential PET-MAD, relaxation, and quasi-harmonic phonons in supercells (8-atom unit cell): 2.8 min on 4 vCPUs (AMD EPYC).", "Together these used 12 vCPU-minutes."]}}